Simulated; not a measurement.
{"formula": "C14H12Br2S3", "space_group": "P2_12_12", "property": "effective masses", "method": {"name": "r²SCAN+rVV10 without spin–orbit coupling or phonons, as the bare bands' conductivity masses, averaged over each edge's carriers at 300 K", "program": "The DFT code and BoltzTraP2 26.3.1"}, "notes": ["A carrier's mass is the harmonic mean over directions.", "The distance to the next band is the least at one k-point, among the states within 0.1 eV of the edge.", "Coordinates of k are in the reciprocal axes of the conventional cell.", "The remaining notes are on the crystal's structure and ground state.", "In a crystal of molecules, the gap in r²SCAN+rVV10 was typically 35 to 45% narrower than by G₀W₀ in our tests."], "values": {"electron_mass_mₑ": 5.4, "electron_masses_by_direction_mₑ": {"along c": 3.1, "along a": 6.2, "along b": 13}, "electron_density_of_states_mass_mₑ": 7.9, "effective_density_of_conduction_states_at_300_K_per_cm3": 5.6e+20, "conduction_bottom_at": "zone-boundary point k = (0.5, 0.5, 0)", "distance_to_the_next_conduction_band_eV": 0.0, "hole_mass_mₑ": 6.9, "hole_masses_by_direction_mₑ": {"along c": 2.6, "along b": 36, "along a": 48}, "hole_density_of_states_mass_mₑ": 7.4, "effective_density_of_valence_states_at_300_K_per_cm3": 5.1e+20, "valence_top_at": "Γ", "distance_to_the_next_valence_band_eV": 0.0}, "structure": {"cell": {"a": 12.563, "b": 13.028, "c": 4.665}, "sites": [["C", "4c", 0.0854, 0.1635, 0.1629], ["C", "4c", 0.1691, 0.1843, 0.9457], ["C", "4c", 0.1725, 0.7138, 0.4715], ["C", "4c", 0.1772, 0.2758, 0.7916], ["C", "4c", 0.1779, 0.6217, 0.3218], ["C", "4c", 0.2438, 0.1077, 0.8843], ["C", "4c", 0.245, 0.7918, 0.4143], ["H", "4c", 0.0621, 0.2319, 0.2826], ["H", "4c", 0.1115, 0.1047, 0.314], ["H", "4c", 0.1123, 0.7258, 0.6342], ["H", "4c", 0.1212, 0.561, 0.3659], ["H", "4c", 0.2406, 0.8642, 0.5284], ["H", "4c", 0.24, 0.0366, 1.005], ["S", "2a", 0, 0, 0.749], ["S", "4c", 0.0417, 0.8802, 0.0077], ["Br", "4c", 0.0778, 0.3839, 0.8621]], "relaxed_in": "r²SCAN+rVV10", "starting_structure": "a measured one from the Crystallography Open Database"}, "ground_state": {"method": "r²SCAN+rVV10", "program": "dft", "energy_above_hull_meV_per_atom": 143, "magnetic_order": "none"}, "notes_on_the_results": {"notes": ["Two bands meet at the conduction bottom, to within 5 meV."], "on_the_method": {"known_error": "We have no test on crystals of molecules or on bands as narrow as its electrons' and holes', whose masses depend strongly on the functional, and whose real carriers often hop as small polarons."}}, "run_times": {"this_property": ["r²SCAN+rVV10 single point with band energies, 6 runs (62 atoms, 12 k-points): from 10 s (bands at 1 k-point) to 4.9 min (bands at 320 k-points) on 16 vCPUs, summing to 14 min.", "BoltzTraP2, band interpolation and Boltzmann transport (62 atoms, 15 bands, 346 irreducible k-points): 4 s on 4 vCPUs (AMD EPYC).", "Together these used 3.9 vCPU-hours."]}}